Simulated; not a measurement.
{"formula": "C3H5N13O2", "space_group": "C2/c", "property": "Bader charges", "method": {"name": "r²SCAN+rVV10, with Bader's analysis of the density", "program": "our DFT code", "known_error": "In our tests on over 100 crystals, our DFT code's and VASP's mean charges of an element differed by 0.01 e in the median, and by about 0.3 e at most, in perchlorates, where our DFT code's match a calculation with all the electrons."}, "notes": ["Sites are numbered by element in the order of the structure's list, and are given only where an element's atoms differ by 0.05 e or more.", "A Bader charge is not an oxidation state: in a salt it's usually smaller, and in an alloy it also counts how the atoms share the space.", "Our own script averages the atoms' charges, and gives any maximum of the density on a bond between two like atoms of a non-metal or metalloid to those atoms.", "The remaining notes are on the crystal's structure and ground state.", "The gap in r²SCAN+rVV10 is typically 20 to 30% too narrow, by our tests."], "values": {"mean_charges_e": {"C": 1.31, "H": 0.56, "O": -0.67, "N": -0.42}, "charges_of_unlike_sites_e": {"C1": 1.79, "C2": 1.07, "H1": 0.66, "H2": 0.51, "H3": 0.57, "N1": -1.33, "N2": -0.69, "N3": -0.05, "N4": -0.1, "N5": -0.86, "N6": -0.25, "N7": -0.09}, "mean_basin_volumes_Å3": {"C": 6.0, "H": 2.2, "O": 15.0, "N": 12.5}}, "structure": {"cell": {"a": 7.378, "b": 8.993, "c": 13.5, "beta": 98.65}, "sites": [["C", "4e", 0, 0.1323, 0.25], ["C", "8f", 0.0453, 0.4501, 0.9707], ["H", "4a", 0, 0, 0], ["H", "8f", 0.0833, 0.0737, 0.8018], ["H", "8f", 0.2445, 0.1974, 0.3487], ["O", "8f", 0.1473, 0.03, 0.4764], ["N", "4e", 0, 0.9862, 0.25], ["N", "8f", 0.0285, 0.3464, 0.5937], ["N", "8f", 0.0737, 0.3668, 0.2812], ["N", "8f", 0.1105, 0.283, 0.8694], ["N", "8f", 0.1223, 0.224, 0.3022], ["N", "8f", 0.2277, 0.4465, 0.9709], ["N", "8f", 0.233, 0.1582, 0.092]], "relaxed_in": "r²SCAN+rVV10", "starting_structure": "a calculated one from the Materials Cloud three-dimensional crystals database, as copied in the data set Massive Atomic Diversity"}, "ground_state": {"method": "r²SCAN+rVV10", "program": "our DFT code", "energy_above_hull_meV_per_atom": 453, "magnetic_order": "none"}, "run_times": {"this_property": ["Our DFT code, r²SCAN+rVV10 single point with Bader charges (46 atoms, 100 k-points): 47 s on 16 vCPUs (Intel Xeon)."]}}